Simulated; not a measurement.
{"formula": "KNi2Se2", "space_group": "I4/mmm", "property": "plasma frequency and Fermi velocity", "method": {"name": "r²SCAN", "program": "The DFT code and BoltzTraP2 26.3.1", "known_error": "In our tests on 28 metals, its plasma frequencies missed the measured ones by 13% in the median and were mostly too high, most of all in the magnets Fe and FeSn, at 1.7 and 2.6 times the measured."}, "notes": ["BoltzTraP2 interpolated the bands from 210 irreducible k-points. The sums over the Fermi surface are at 300 K, without spin–orbit coupling. The plasma frequency is Drude's, unscreened. All electrons are taken to have one mean free path λ, which isn't calculated. Correlations that make electrons heavier are left out.", "These are the figures of the magnetic order that is given, and can change much with that order.", "The remaining notes are on the crystal's structure and ground state.", "r²SCAN can give a metal moments that are too large, or that the real one lacks, and can choose the wrong order."], "structure": {"cell": {"a": 3.818, "c": 13.838}, "sites": [["K", "2a", 0, 0, 0], ["Ni", "4d", 0, 0.5, 0.25], ["Se", "4e", 0, 0, 0.3542]], "relaxed_in": "r²SCAN", "starting_structure": "a measured one from the Crystallography Open Database"}, "values": {"plasma_frequency_eV": 2.5, "rms_fermi_velocity_1e5_m_per_s": 2.96, "resistivity_times_mean_free_path_1e-16_ohm_m2": 24.7, "lowest_plasma_frequency_eV": 1.8, "highest_plasma_frequency_eV": 2.79, "resistivity_times_mean_free_path_along_best_axis_1e-16_ohm_m2": 20.5, "resistivity_times_mean_free_path_along_worst_axis_1e-16_ohm_m2": 42.1, "spin_polarisation_of_current_percent": -5}, "ground_state": {"method": "r²SCAN", "program": "dft", "energy_above_hull_meV_per_atom": 39, "magnetic_order": "ferromagnetic"}, "notes_on_the_results": {"notes": ["The plasma frequency is 2.79 eV in the ab plane and 1.80 along c, with a root mean square of 2.50.", "The resistivity times λ is 20.5 × 10⁻¹⁶ Ω m² in the ab plane and 42.1 along c, with a harmonic mean of 24.7.", "The mean plasma frequency is 1.72 eV for the majority spin and 1.82 eV for the minority spin, which add in squares. In these sums the two spins have 0.19 and 0.37 states per eV and atom, with root-mean-square velocities of 3.51 and 2.64 × 10⁵ m/s. With one relaxation time, the current's spin polarisation is 5%, in favour of the minority spin."]}, "run_times": {"this_property": ["r²SCAN single point with band energies (5 atoms, 972 k-points, bands at 87 k-points, spin-polarised): 59 s on 4 vCPUs (Intel Xeon).", "r²SCAN single point with band energies, 2 runs (5 atoms, 972 k-points, spin-polarised): 12 s (bands at 210 k-points) and 18 s (bands at 320 k-points) on 16 vCPUs (AMD EPYC).", "BoltzTraP2, band interpolation and Boltzmann transport, 2 runs (5 atoms, 7 bands): 4 s (87 irreducible k-points) and 5 s (210 irreducible k-points) on 4 vCPUs (AMD EPYC).", "Together these used 13 vCPU-minutes."]}}